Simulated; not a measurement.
{"formula": "Ca2PdZn5", "space_group": "Cmcm", "property": "electric field gradients and quadrupole couplings", "method": {"name": "r²SCAN", "program": "our DFT code", "known_error": "In our tests on 74 crystals, 83 quadrupole couplings of various elements lay typically 10% from the measured ones, and within 25% four times in five, though small ones can be far off."}, "notes": ["The gradients are for atoms at rest. Vzz is the tensor's principal value of largest size. A coupling is the size of eQVzz/h, for the isotope's tabulated quadrupole moment Q (Stone, IAEA, INDC(NDS)-0833, 2021). A site's number counts its element's sites in the structure's order.", "The gradient at Pd is what is left of large parts that cancel. In our repeats of gradients over 0.3 × 10²¹ V/m² that passed our other checks, our DFT code's and VASP's sizes differed by over a quarter at 3 of 36 sites of Pd and 12 of 55 of Pt."], "caution": "Some of these results are doubtful; see the notes after them.", "structure": {"cell": {"a": 4.337, "b": 15.944, "c": 8.92}, "sites": [["Ca", "4a", 0, 0, 0], ["Ca", "4c", 0, 0.1941, 0.25], ["Pd", "4c", 0, 0.5583, 0.25], ["Zn", "4c", 0, 0.3989, 0.25], ["Zn", "8f", 0, 0.1868, 0.6105], ["Zn", "8f", 0, 0.3469, 0.5197]], "relaxed_in": "r²SCAN", "starting_structure": "a calculated one from the Alexandria database"}, "values": {"sites": {"Ca1": {"Vzz_1e21_V_per_m2": 1.29, "asymmetry": 0.61, "isotope": "43Ca", "quadrupole_coupling_size_MHz": 1.28, "highest_NQR_line_MHz": 0.263}, "Ca2": {"Vzz_1e21_V_per_m2": -1.76, "asymmetry": 0.09, "isotope": "43Ca", "quadrupole_coupling_size_MHz": 1.73, "highest_NQR_line_MHz": 0.371}, "Pd": {"Vzz_1e21_V_per_m2": 7.52, "asymmetry": 0.45, "isotope": "105Pd", "quadrupole_coupling_size_MHz": 120, "highest_NQR_line_MHz": 34.7}, "Zn1": {"Vzz_1e21_V_per_m2": 2.52, "asymmetry": 0.68, "Vzz_axis": "along a", "isotope": "67Zn", "quadrupole_coupling_size_MHz": 7.43, "highest_NQR_line_MHz": 2.07}, "Zn2": {"Vzz_1e21_V_per_m2": 3.64, "asymmetry": 0.08, "Vzz_axis": "towards a neighbouring Zn", "isotope": "67Zn", "quadrupole_coupling_size_MHz": 10.7, "highest_NQR_line_MHz": 3.21}, "Zn3": {"Vzz_1e21_V_per_m2": 3.11, "asymmetry": 0.02, "Vzz_axis": "towards a neighbouring Zn", "isotope": "67Zn", "quadrupole_coupling_size_MHz": 9.18, "highest_NQR_line_MHz": 2.75}}}, "ground_state": {"method": "r²SCAN", "program": "our DFT code", "energy_above_hull_meV_per_atom": 53, "magnetic_order": "none"}, "notes_on_the_results": {"notes": ["At Ca1, Ca2 and Pd, a coarser mesh of k-points may change the gradient by up to a quarter, or by 0.04 × 10²¹ V/m² where it is small."]}, "run_times": {"this_property": ["Our DFT code, r²SCAN single point with electric field gradients, 2 runs (16 atoms): 19 s (288 k-points) and 34 s (600 k-points) on 16 vCPUs (Intel Xeon)."]}}